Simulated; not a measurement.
{"formula": "Mg2Ge", "space_group": "Fm-3m", "property": "cell", "units": {"volume": "Å³ per atom", "a": "Å"}, "notes": ["A calculated cell leaves out zero-point and thermal expansion, unless its method names them.", "The starting structure is a measured one from the Crystallography Open Database, with 3 atoms in the primitive cell.", "A method without structure_from relaxed the crystal itself. Its time sums all of its runs on this crystal, with any search of magnetic orders. A method with structure_from starts from that ground state, whose runs its time leaves out, and so does one with relaxed_again_from, which then relaxes the crystal by its own method. Runs on elements and free atoms, which many crystals share, are mostly left out too. Machines differ, so like runs' times can differ severalfold. K-points are counted before symmetry."], "calculated": {"learned potentials": [{"method": "MACE-MPA-0 (a learned potential that was trained on PBE), at its own relaxed structure and not DFT's", "program": "UPET 0.3.1; MACE 0.3.16; ASE 3.30", "calculation": "a look by learned potentials", "values": {"volume": 21.71}, "vCPU_hours": 0.26, "longest_run": "The learned potentials MACE-MPA-0, PET-MAD, PET-OMat and PET-OMATPES, relaxation in each (28 atoms): 36 s on 4 vCPUs (AMD EPYC)", "time_is_shared_with": ["PET-MAD", "PET-OMATPES", "PET-OMat"]}, {"method": "PET-MAD (a learned potential that was trained on r²SCAN), at its own relaxed structure and not DFT's", "program": "UPET 0.3.1; MACE 0.3.16; ASE 3.30", "calculation": "a look by learned potentials", "values": {"volume": 21.51}, "vCPU_hours": 0.26, "longest_run": "The learned potentials MACE-MPA-0, PET-MAD, PET-OMat and PET-OMATPES, relaxation in each (28 atoms): 36 s on 4 vCPUs (AMD EPYC)", "time_is_shared_with": ["PET-OMATPES", "PET-OMat", "MACE-MPA-0"]}, {"method": "PET-OMat (a learned potential that was trained on PBE), at its own relaxed structure and not DFT's", "program": "UPET 0.3.1; MACE 0.3.16; ASE 3.30", "calculation": "a look by learned potentials", "values": {"volume": 21.94}, "vCPU_hours": 0.26, "longest_run": "The learned potentials MACE-MPA-0, PET-MAD, PET-OMat and PET-OMATPES, relaxation in each (28 atoms): 36 s on 4 vCPUs (AMD EPYC)", "time_is_shared_with": ["PET-MAD", "PET-OMATPES", "MACE-MPA-0"]}, {"method": "PET-OMATPES (a learned potential that was trained on r²SCAN), at its own relaxed structure and not DFT's", "program": "UPET 0.3.1; MACE 0.3.16; ASE 3.30", "calculation": "a look by learned potentials", "values": {"volume": 21.47}, "vCPU_hours": 0.26, "longest_run": "The learned potentials MACE-MPA-0, PET-MAD, PET-OMat and PET-OMATPES, relaxation in each (28 atoms): 36 s on 4 vCPUs (AMD EPYC)", "time_is_shared_with": ["PET-MAD", "PET-OMat", "MACE-MPA-0"]}], "the local density approximation": [{"method": "LDA", "program": "our DFT code", "values": {"volume": 20.69, "a": 6.285}, "vCPU_hours": 0.031, "longest_run": "Our DFT code, LDA single point with band energies (3 atoms, 7×7×7 k-mesh, bands at 11 k-points): 3 s on 4 vCPUs (Intel Xeon)"}], "GGAs": [{"method": "AM05", "program": "VASP 6.6.1", "values": {"volume": 21.54, "a": 6.37}}, {"method": "BLYP", "program": "our DFT code", "values": {"volume": 22.58, "a": 6.471}, "vCPU_hours": 0.034, "longest_run": "Our DFT code, BLYP relaxation (3 atoms, 7×7×7 k-mesh, 4 steps): 6 s on 4 vCPUs (Intel Xeon)"}, {"method": "PBE", "program": "VASP 6.6.1", "values": {"volume": 22.0, "a": 6.415}}, {"method": "PBE", "program": "our DFT code", "values": {"volume": 22.05, "a": 6.42}, "vCPU_hours": 0.039, "longest_run": "Our DFT code, PBE single point with band energies (3 atoms, 7×7×7 k-mesh, bands at 72 k-points): 4 s on 4 vCPUs (Intel Xeon)"}, {"method": "PBEsol", "program": "our DFT code", "values": {"volume": 21.46, "a": 6.362}, "vCPU_hours": 0.032, "longest_run": "Our DFT code, PBEsol single point with band energies (3 atoms, 7×7×7 k-mesh, bands at 11 k-points): 3 s on 4 vCPUs (Intel Xeon)"}, {"method": "PBEsol", "program": "VASP 6.6.1", "values": {"volume": 21.46, "a": 6.362}}, {"method": "revPBE", "program": "our DFT code", "values": {"volume": 22.57, "a": 6.47}, "vCPU_hours": 0.038, "longest_run": "Our DFT code, revPBE single point with band energies (3 atoms, 7×7×7 k-mesh, bands at 72 k-points): 4 s on 4 vCPUs (Intel Xeon)"}, {"method": "RPBE", "program": "our DFT code", "values": {"volume": 22.71, "a": 6.483}, "vCPU_hours": 0.038, "longest_run": "Our DFT code, RPBE single point with band energies (3 atoms, 7×7×7 k-mesh, bands at 72 k-points): 4 s on 4 vCPUs (Intel Xeon)"}], "GGAs with dispersion forces": [{"method": "BEEF-vdW", "program": "VASP 6.6.1", "values": {"volume": 22.23, "a": 6.438}}, {"method": "optB86b-vdW", "program": "VASP 6.6.1", "values": {"volume": 21.6, "a": 6.376}}, {"method": "optB88-vdW", "program": "VASP 6.6.1", "values": {"volume": 21.72, "a": 6.388}}, {"method": "PBE+D3", "program": "our DFT code", "values": {"volume": 21.07, "a": 6.324}, "vCPU_hours": 0.041, "longest_run": "Our DFT code, PBE+D3 relaxation (3 atoms, 7×7×7 k-mesh, 4 steps): 6 s on 4 vCPUs (Intel Xeon)"}, {"method": "rev-vdW-DF2", "program": "VASP 6.6.1", "values": {"volume": 21.67, "a": 6.382}}, {"method": "revPBE+D3", "program": "our DFT code", "values": {"volume": 20.67, "a": 6.283}, "vCPU_hours": 0.044, "longest_run": "Our DFT code, revPBE+D3 relaxation (3 atoms, 7×7×7 k-mesh, 5 steps): 9 s on 4 vCPUs (Intel Xeon)"}, {"method": "rVV10", "program": "VASP 6.6.1", "values": {"volume": 22.17, "a": 6.432}}, {"method": "vdW-DF-cx", "program": "VASP 6.6.1", "values": {"volume": 21.64, "a": 6.38}}, {"method": "vdW-DF2", "program": "VASP 6.6.1", "values": {"volume": 22.77, "a": 6.489}}, {"method": "vdW-DF3-opt2", "program": "VASP 6.6.1", "values": {"volume": 21.56, "a": 6.372}}], "meta-GGAs": [{"method": "LAK", "program": "VASP 6.6.1", "values": {"volume": 21.68, "a": 6.384}}, {"method": "MS2", "program": "VASP 6.6.1", "values": {"volume": 21.33, "a": 6.349}}, {"method": "OFR2", "program": "VASP 6.6.1", "values": {"volume": 20.97, "a": 6.314}}, {"method": "revTPSS", "program": "VASP 6.6.1", "values": {"volume": 21.51, "a": 6.368}}, {"method": "r²SCAN", "program": "our DFT code", "values": {"volume": 21.51, "a": 6.367}, "vCPU_hours": 0.04, "longest_run": "Our DFT code, r²SCAN relaxation (3 atoms, 7×7×7 k-mesh, 2 steps): 7 s on 4 vCPUs (Intel Xeon)"}, {"method": "r²SCAN", "program": "VASP 6.6.1", "values": {"volume": 21.38, "a": 6.354}}, {"method": "r²SCAN", "program": "ABINIT 10.8.3", "values": {"volume": 21.52, "a": 6.368}}, {"method": "r²SCAN+D3", "program": "our DFT code", "values": {"volume": 21.09, "a": 6.326}, "vCPU_hours": 0.037, "longest_run": "Our DFT code, r²SCAN+D3 relaxation (3 atoms, 7×7×7 k-mesh, 4 steps): 4 s on 4 vCPUs (Intel Xeon)"}, {"method": "r²SCAN+D4", "program": "our DFT code", "values": {"volume": 21.3, "a": 6.347}, "vCPU_hours": 0.03, "longest_run": "Our DFT code, r²SCAN+D4 relaxation (3 atoms, 7×7×7 k-mesh, 4 steps): 4 s on 4 vCPUs (Intel Xeon)"}, {"method": "r²SCAN+rVV10", "program": "our DFT code", "values": {"volume": 21.36, "a": 6.352}, "vCPU_hours": 0.038, "longest_run": "Our DFT code, r²SCAN+rVV10 relaxation (3 atoms, 7×7×7 k-mesh, 4 steps): 6 s on 4 vCPUs (Intel Xeon)"}, {"method": "r²SCAN-L", "program": "VASP 6.6.1", "values": {"volume": 21.15, "a": 6.331}}, {"method": "SCAN", "program": "VASP 6.6.1", "values": {"volume": 21.26, "a": 6.342}}], "hybrid functionals": [{"method": "B3LYP", "program": "our DFT code", "values": {"volume": 21.93, "a": 6.408}, "vCPU_hours": 0.14, "longest_run": "Our DFT code, B3LYP relaxation (3 atoms, 5×5×5 k-mesh, 4 steps): 14 s on 16 vCPUs (Intel Xeon)"}, {"method": "HSE06", "program": "our DFT code", "values": {"volume": 21.67, "a": 6.383}, "vCPU_hours": 0.11, "longest_run": "Our DFT code, HSE06 single point with band energies (3 atoms, 6×6×6 k-mesh, bands at 1 k-point): 8 s on 16 vCPUs (Intel Xeon)"}, {"method": "HSE06", "program": "VASP 6.6.1", "values": {"volume": 21.63, "a": 6.379}}, {"method": "HSE06+D3", "program": "our DFT code", "values": {"volume": 20.51, "a": 6.267}, "vCPU_hours": 0.13, "longest_run": "Our DFT code, HSE06+D3 relaxation (3 atoms, 5×5×5 k-mesh, 4 steps): 12 s on 16 vCPUs (Intel Xeon)"}, {"method": "HSEsol", "program": "our DFT code", "values": {"volume": 21.25, "a": 6.341}, "vCPU_hours": 0.14, "longest_run": "Our DFT code, HSEsol relaxation (3 atoms, 5×5×5 k-mesh, 4 steps): 14 s on 16 vCPUs (Intel Xeon)"}, {"method": "PBE0", "program": "our DFT code", "values": {"volume": 21.61, "a": 6.377}, "vCPU_hours": 0.14, "longest_run": "Our DFT code, PBE0 relaxation (3 atoms, 5×5×5 k-mesh, 3 steps): 11 s on 16 vCPUs (Intel Xeon)"}, {"method": "r²SCAN0", "program": "our DFT code", "values": {"volume": 21.33, "a": 6.35}, "vCPU_hours": 0.16, "longest_run": "Our DFT code, r²SCAN0 relaxation (3 atoms, 5×5×5 k-mesh, 4 steps): 16 s on 16 vCPUs (Intel Xeon)"}, {"method": "r²SCANh", "program": "our DFT code", "values": {"volume": 21.39, "a": 6.356}, "vCPU_hours": 0.12, "longest_run": "Our DFT code, r²SCAN relaxation (3 atoms, 7×7×7 k-mesh, 2 steps): 7 s on 4 vCPUs (Intel Xeon)"}]}}